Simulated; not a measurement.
{"what": "The passage of one Sb atom through monolayer 1T-SnS₂ with no defect.", "series": ["Metals through monolayer 1T-SnS₂ with no defect (the metal changes)", "Sb through openings in monolayer 1T-SnS₂ (the opening changes)", "Sb through sheets with no defect (the sheet changes)"], "method": "Plane-wave PAW DFT in our DFT code, with a smooth cutoff about 330 eV, Gaussian smearing of 0.01 eV, a dipole correction and a search for lower electronic states at each minimum and top. Structures, and every value that names no other method, are from r²SCAN+rVV10 on Γ alone, at its own lattice constant. The values of HSE06+rVV10, rev-vdW-DF2, RPBE are single points at those structures, and not their own minima or saddles. HSE06's rVV10 has our DFT code's own fitted damping. RPBE has no dispersion. VASP 6.6.1 repeated r²SCAN+rVV10's single points with its own PAW datasets, at 600 eV. Each value under energies includes the change that r²SCAN+rVV10 gave on a Γ-centred 3×3 k-mesh. The periodic cell is neutral, with one guest, and the sheet free-standing, with no substrate, metal film or field. Energies are static, with no zero-point or thermal terms, and with collinear spin and no spin–orbit coupling.", "search": "The learned potential PET-MAD-S 1.6 proposed the structures: it dropped the atom on up to ten spots of each face (or of one, where they're alike) and put it at 16 random places in the sheet, all within 2.4 Å of the cell's middle, and relaxed 8 ways through, of which 1 had its minima relaxed in DFT. The minima and tops given here were then relaxed in r²SCAN+rVV10, with every atom free and the cell fixed, the tops by a climbing elastic band. The atom was also dropped on any of the usual sites that those lacked in r²SCAN+rVV10 itself. The path is the lowest over all those hops, which may be joined through copies by symmetry. Hops that looked far lower than the highest weren't climbed. No path was tried on which the atom stays behind in place of one of the sheet's, so a lower route may exist.", "lab_check": "The barriers are unchecked, as we found no measured one for a metal's passage through a known opening. Against related measurements, mostly on supported sheets or bulk crystals, r²SCAN+rVV10 missed two of our marks. Taking a top under the free atom's energy plus 0.3 eV as passable, it gave 4 of 5 reported outcomes (3 of them inferred with DFT's help), but not the only one that was blocked, Au at bilayer silica. For K on graphene it gave a binding 46% (0.46 eV) stronger, and a height just over 7% lower, than those on graphite, against marks of 25% and 7%. It met our marks on 6 bond lengths in graphene's holes (1.2% off on average; 4 are EXAFS fits of N-doped carbon powders) and on adatoms' sites and magnetism (5 of 6 right, but not Co's site).", "known_errors": "The search can miss a lower path or minimum. A second one, with other random starts and twice the effort, moved 5 of 58 random cases' barriers by over 0.1 eV: one down by 0.4 eV (53%), and four up by 8 to 14%. Another learned potential led DFT to a barrier over 0.1 eV lower in 2 of 27 (by 4 to 5%), and to such a deeper minimum in 1 of 28 (by 7% of its binding). Cells about twice as large moved 10 barriers by 0.05 eV on average (1.5% of their mean, but 45% of the smallest), and their binding energies by up to 7%, though the cases that depend most on the k-mesh weren't among them. In 4 cases VASP, on the same structures, differed by up to 0.02 eV in the barrier (at most 8%) and up to 0.13 eV in the binding energy (29% of that one).", "definitions": "A minimum counts if the guest has pulled none of the sheet's atoms from its place, or else only where no other was found. A landing is the lowest such one that an atom dropped from that side relaxed into, which can lie within the sheet, or at which the proposed paths stopped at over 2.0 Å from the middle on that side, if the way from there has the same top. A barrier is the path's top over that landing, so it leaves out the energy to get away again afterwards. The binding energy is the free atom's and the empty sheet's, less that of the deepest minimum that counts, which needn't lie on the path. A height is over the sheet's middle plane, as that lies about the atom. The solid metal is rhombohedral Sb. An atom is out of its place if it has lost over half of its bonds or, except at a landing, if the guest has taken its site. Such exchanges weren't searched for, and can lie much deeper.", "doubts": ["Some of these results are doubtful; see the notes after them."], "empty_sheet": {"cell": "Sn16S32", "unstrained_lattice_constant_A": 3.655, "faces_are_alike": true, "widest_straight_channel_radius_to_the_nuclei_A": 1.21, "cell_moment_muB": {"r²SCAN+rVV10": 0.0, "HSE06+rVV10": 0.0, "rev-vdW-DF2": 0.0, "RPBE": 0.0, "r²SCAN+rVV10 in VASP": 0.0}, "highest_filled_and_lowest_empty_level_from_the_upper_vacuum_eV": {"r²SCAN+rVV10": [-7.16, -5.14], "HSE06+rVV10": [-7.49, -4.97]}}, "free_atom_moment_muB": {"r²SCAN+rVV10": 3.0, "HSE06+rVV10": 3.0, "rev-vdW-DF2": 3.0, "RPBE": 3.0, "r²SCAN+rVV10 in VASP": 3.0}, "energies": {"barrier_from_above_eV": {"r²SCAN+rVV10": 3.16, "HSE06+rVV10": 3.01, "rev-vdW-DF2": 2.81, "RPBE": 2.45, "r²SCAN+rVV10 in VASP": 3.16}, "binding_energy_eV": {"r²SCAN+rVV10": 0.83, "HSE06+rVV10": 0.94, "rev-vdW-DF2": 1.44, "RPBE": 0.51, "r²SCAN+rVV10 in VASP": 0.83}, "top_over_the_free_atom_eV": {"r²SCAN+rVV10": 2.44, "HSE06+rVV10": 2.32, "rev-vdW-DF2": 1.47, "RPBE": 1.99, "r²SCAN+rVV10 in VASP": 2.45}, "top_over_the_deepest_minimum_eV": {"r²SCAN+rVV10": 3.27, "HSE06+rVV10": 3.26, "rev-vdW-DF2": 2.91, "RPBE": 2.5, "r²SCAN+rVV10 in VASP": 3.28}, "deepest_minimum_over_the_solid_metal_eV": {"r²SCAN+rVV10": 1.96}, "top_over_the_solid_metal_eV": {"r²SCAN+rVV10": 5.23}}, "rates": {"about": "log₁₀ of the passages a second of an atom at the upper landing, by Arrhenius's law with an assumed, and not calculated, attempt frequency of 10¹³ per second. It leaves out getting away on the far side, and the atom's leaving by easier ways.", "at_100_C": {"r²SCAN+rVV10": -29.7, "HSE06+rVV10": -27.7, "rev-vdW-DF2": -25.0, "RPBE": -20.1, "spread_in_decades": 9.6}, "at_400_C": {"r²SCAN+rVV10": -10.7, "HSE06+rVV10": -9.5, "rev-vdW-DF2": -8.0, "RPBE": -5.3, "spread_in_decades": 5.3}}, "landing_from_above": {"height_A": 3.17, "nearest_neighbours_A": {"S": [2.45, 2.45]}, "guest_hirshfeld_moment_muB": 0.47, "guest_bader_charge_e": 0.82, "largest_move_of_a_sheet_atom_A": 0.16, "cell_moment_muB": {"r²SCAN+rVV10": 1.0, "HSE06+rVV10": 1.0, "rev-vdW-DF2": 1.0, "RPBE": 1.0, "r²SCAN+rVV10 in VASP": 1.0}, "about_the_moments": "On the finer k-mesh r²SCAN+rVV10 gives the cell 0.78 μB, so these moments, and the splitting of any levels, come partly from the coarser one.", "highest_filled_and_lowest_empty_level_from_the_upper_vacuum_eV": {"r²SCAN+rVV10": [-5.17, -4.89], "HSE06+rVV10": [-5.23, -4.74]}}, "deepest_minimum": {"nearest_neighbours_A": {"S": [2.57, 2.59, 2.67], "Sn": [2.79]}, "guest_hirshfeld_moment_muB": 0.05, "guest_bader_charge_e": 0.94, "sheet_bonds_opened": ["S–Sn from 2.57 to 3.37 Å", "S–Sn from 2.57 to 3.43 Å", "S–Sn from 2.57 to 3.44 Å"], "largest_move_of_a_sheet_atom_A": 0.54, "cell_moment_muB": {"r²SCAN+rVV10": 1.0, "HSE06+rVV10": 1.0, "rev-vdW-DF2": 1.0, "RPBE": 1.0, "r²SCAN+rVV10 in VASP": 1.0}, "about_the_moments": "On the finer k-mesh r²SCAN+rVV10 gives the cell 0.0 μB, so these moments, and the splitting of any levels, come partly from the coarser one.", "highest_filled_and_lowest_empty_level_from_the_upper_vacuum_eV": {"r²SCAN+rVV10": [-5.31, -5.21], "HSE06+rVV10": [-5.32, -5.05]}}, "top_of_the_path": {"height_A": -0.02, "nearest_neighbours_A": {"S": [2.71, 2.72], "Sn": [2.76, 2.87]}, "guest_hirshfeld_moment_muB": 0.02, "guest_bader_charge_e": 0.61, "sheet_bonds_opened": ["S–Sn from 2.57 to 5.16 Å", "S–Sn from 2.57 to 3.49 Å", "S–Sn from 2.57 to 4.76 Å", "S–Sn from 2.57 to 3.37 Å", "S–Sn from 2.57 to 3.95 Å", "S–Sn from 2.57 to 4.31 Å"], "largest_move_of_a_sheet_atom_A": 1.83, "cell_moment_muB": {"r²SCAN+rVV10": 1.0, "HSE06+rVV10": 1.0, "rev-vdW-DF2": 1.0, "RPBE": 1.0, "r²SCAN+rVV10 in VASP": 1.0}, "about_the_moments": "On the finer k-mesh r²SCAN+rVV10 gives the cell 0.56 μB, so these moments, and the splitting of any levels, come partly from the coarser one.", "highest_filled_and_lowest_empty_level_from_the_upper_vacuum_eV": {"r²SCAN+rVV10": [-5.3, -5.18], "HSE06+rVV10": [-5.32, -5.02]}, "energy_of_bending_the_sheet_alone_eV": 4.35}, "path": {"about": "From above to below, in r²SCAN+rVV10, without the finer mesh. Energies count from the landing from above, and the images' include the smearing's entropy.", "steps": [{"minimum_eV": 0.0, "height_A": 3.17, "nearest_neighbours_A": {"S": [2.45, 2.45]}}, {"hop": "climbed", "top_eV": 3.09, "images_height_A": [3.17, 2.5, 2.51, 1.75, -0.02, -0.71, -2.16, -2.5, -3.17], "images_eV": [0.0, -0.02, 0.62, 2.23, 3.09, 2.71, 1.04, 0.21, 0.0], "images_cell_moment_muB": [1.0, 1.0, 1.0, 1.0, 1.0, 1.0, 1.0, 1.0, 1.0]}, {"minimum_eV": 0.0, "height_A": -3.17, "nearest_neighbours_A": {"S": [2.45, 2.45]}}]}, "structures": {"about": "Cartesian positions in Å, from r²SCAN+rVV10, of the guest and of 24 of the sheet's atoms about its way.", "cell": [[14.62, 0.0, 0.0], [-7.31, 12.662, 0.0], [0.0, 0.0, 17.0]], "empty": ["Sn -0.91 1.58 0.00", "S 0.91 0.53 1.46", "S -0.91 -0.53 -1.46", "S -0.91 3.69 1.46", "S -2.74 2.64 -1.46", "Sn 0.91 -1.58 0.00", "S 2.74 -2.64 1.46", "S 0.91 -3.69 -1.46", "Sn 2.74 1.58 0.00", "S 4.57 0.53 1.46", "S 2.74 -0.53 -1.46", "Sn 0.91 4.75 0.00", "S 2.74 3.69 1.46", "S 0.91 2.64 -1.46", "Sn 4.57 -1.58 0.00", "S 4.57 2.64 -1.46", "S -4.57 -2.64 1.46", "Sn -4.57 1.58 0.00", "S -2.74 0.53 1.46", "S -4.57 -0.53 -1.46", "Sn -0.91 -4.75 0.00", "Sn -2.74 -1.58 0.00", "S -0.91 -2.64 1.46", "S -2.74 -3.69 -1.46"], "landing_from_above": ["Sb -1.44 -0.83 3.18", "Sn -0.86 1.63 0.02", "S 0.93 0.54 1.53", "S -0.86 -0.50 -1.42", "S -0.91 3.72 1.51", "S -2.70 2.65 -1.41", "Sn 0.98 -1.56 0.02", "S 2.76 -2.64 1.51", "S 0.94 -3.66 -1.41", "Sn 2.76 1.59 0.00", "S 4.60 0.52 1.47", "S 2.75 -0.57 -1.46", "Sn 0.91 4.77 0.01", "S 2.76 3.72 1.47", "S 0.89 2.66 -1.46", "Sn 4.58 -1.59 0.01", "S 4.56 2.63 -1.49", "S -4.54 -2.62 1.43", "Sn -4.67 1.63 -0.07", "S -2.66 0.51 1.54", "S -4.59 -0.54 -1.52", "Sn -0.92 -4.86 -0.07", "Sn -2.78 -1.61 -0.15", "S -0.89 -2.57 1.54", "S -2.76 -3.71 -1.52"], "deepest_minimum": ["Sb -0.90 1.66 -2.25", "Sn -0.91 1.58 0.54", "S 1.00 0.46 1.51", "S -0.92 -0.95 -1.69", "S -0.92 3.81 1.48", "S -3.13 2.86 -1.73", "Sn 0.94 -1.65 -0.05", "S 2.74 -2.63 1.47", "S 0.95 -3.74 -1.47", "Sn 2.82 1.59 -0.04", "S 4.58 0.52 1.48", "S 2.74 -0.55 -1.47", "Sn 0.96 4.80 -0.06", "S 2.73 3.71 1.45", "S 1.31 2.87 -1.74", "Sn 4.58 -1.59 0.01", "S 4.64 2.65 -1.46", "S -4.57 -2.63 1.48", "Sn -4.65 1.59 -0.04", "S -2.83 0.47 1.51", "S -4.57 -0.55 -1.47", "Sn -0.91 -4.76 0.02", "Sn -2.77 -1.65 -0.04", "S -0.91 -2.60 1.45", "S -2.78 -3.74 -1.47"], "top_of_the_path": ["Sb -0.12 0.02 -0.05", "Sn -1.30 1.91 1.76", "S 0.89 0.87 2.33", "S -1.00 -0.97 -2.51", "S -0.93 4.26 2.21", "S -2.47 2.54 -0.49", "Sn 1.28 -1.81 -1.58", "S 2.54 -2.51 0.63", "S 0.99 -4.16 -2.14", "Sn 2.75 1.81 0.59", "S 4.50 0.25 1.34", "S 3.19 -0.68 -2.44", "Sn 0.90 4.75 0.35", "S 2.86 3.95 1.83", "S 0.88 2.45 -0.92", "Sn 4.60 -1.64 -0.59", "S 4.49 2.62 -1.23", "S -4.44 -2.61 1.14", "Sn -4.58 1.64 0.67", "S -3.16 0.71 2.58", "S -4.46 -0.25 -1.36", "Sn -0.89 -4.77 -0.35", "Sn -2.74 -1.87 -0.85", "S -1.01 -2.39 0.83", "S -2.90 -4.05 -1.92"]}, "notes_on_the_results": {"doubts": ["The finer k-mesh moved r²SCAN+rVV10's binding energy from 1.16 to 0.83 eV, so it probably depends on the cell's size too. On that mesh the guest leaves a band partly filled, which at this coverage costs an energy that a lone atom wouldn't pay."]}, "run_times": ["relaxation with r²SCAN+rVV10 in our DFT code (3 atoms): 7 s on 8 vCPUs (AMD EPYC).", "starting structures, relaxed by the learned potential PET-MAD-S 1.6 (48 atoms): 23 s on 4 vCPUs (AMD EPYC).", "r²SCAN+rVV10 relaxations in our DFT code, with searches for lower electronic states, 8 runs (48 to 49 atoms): 19 to 245 s each on 16 vCPUs (AMD EPYC, Intel Xeon, Intel Xeon Platinum 8488C).", "a search for resting places and paths, by the learned potential PET-MAD-S 1.6 (49 atoms): 894 s on 8 vCPUs (Intel Xeon).", "r²SCAN+rVV10 climbing elastic band in our DFT code, with a search for lower electronic states at its top (49 atoms): 1,526 s on 16 vCPUs (AMD EPYC 9755).", "single points in our DFT code, with searches for lower electronic states, by r²SCAN+rVV10, rev-vdW-DF2, RPBE, 5 runs (1 to 49 atoms): 32 to 373 s each on 16 vCPUs (AMD EPYC, Intel Xeon).", "HSE06+rVV10 single point in our DFT code, started from r²SCAN+rVV10's, with searches for lower electronic states, 3 runs (49 atoms): 166 to 561 s each on 16 vCPUs (AMD EPYC, Intel Xeon).", "single points in our DFT code, with searches for lower electronic states, by r²SCAN+rVV10 (48 atoms): 25 s on 16 vCPUs (Intel Xeon).", "HSE06+rVV10 single point in our DFT code, started from r²SCAN+rVV10's, with searches for lower electronic states, 2 runs (1 to 48 atoms): 19 to 22 s each on one H200.", "r²SCAN+rVV10 relaxation of the solid metal in our DFT code (2 atoms): 20 s on 8 vCPUs (AMD EPYC)."]}